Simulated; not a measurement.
{"formula": "PaIBr3", "space_group": "C2/m", "property": "magnetic ground state among collinear orders", "method": {"name": "r²SCAN+rVV10", "program": "dft", "known_error": "On compounds of Ce, Yb and the actinides in our tests, it told rightly whether a magnet has a net moment or is an antiferromagnet in 29 of 41, and gave moments to 30 of 43 that have no magnetic order. Its competing phases and elements may have used any of our builds. Put on one zero, their energies agreed within 0.13 meV per atom in nine of ten, but about one magnetic run in fifty ended in another state."}, "notes": ["The moments are spins alone, and a site's is that within a sphere whose radius is about 0.4 of its atom's shortest bond.", "The values with spin–orbit coupling rest on a further run, with no atom moved and the spins started along c. All the others leave it out.", "Few compounds of Pa have been made, so a missing competing phase is likelier than usual.", "A partly filled 5f shell has several states in r²SCAN, and a calculation can end in one that is up to 0.1 eV per atom above the lowest, with another gap and another ranking of the magnetic orders. An order of the 5f electrons can distort a crystal far more here than it really does: in our tests it strained a cubic one by 3.5%.", "The moments on protactinium are the spins alone, without the orbital moment, which opposes the spin and is usually as large or larger. The real moments on protactinium, and their order, may be quite different, or they may vanish.", "r²SCAN puts the filled 5f levels of protactinium too high and the empty ones too low, so the real gap may be much wider than r²SCAN's, as it was by 1.5 to 2 eV in our tests of three dioxides.", "With spin–orbit coupling a gap in r²SCAN+rVV10 is usually too narrow, so it needn't be nearer the real one than the gap without."], "caution": "Some of these results are doubtful; see the notes after them.", "structure": {"cell": {"a": 13.068, "b": 8.843, "c": 9.264, "beta": 134.27}, "sites": [["Pa", "4e", 0.25, 0.25, 0], ["I", "4i", 0.0186, 0, 0.7809], ["Br", "4i", 0.4493, 0, 0.1761], ["Br", "8j", 0.2322, 0.2579, 0.692]], "relaxed_in": "r²SCAN+rVV10", "starting_structure": "a calculated one from the Alexandria database"}, "values": {"magnetic_order": "antiferromagnetic", "kind_of_order_is_decided_in_this_method": false, "net_moment_μB_per_formula_unit": 0.0, "site_moments_μB": {"Pa": [0.96, -0.96]}, "with_spin_orbit": {"sizes_of_spin_moments_μB": {"Pa": 0.88}}, "without_it_on_the_same_k_points": {"sizes_of_spin_moments_μB": {"Pa": 0.96}}, "list_of_orders_from_another_structure_or_filling": [{"order": "spins opposed in half of the Pa–Pa pairs at 4.30 Å and half at 6.67 Å", "energy_meV_per_magnetic_atom": -39}, {"order": "spins opposed in none of the Pa–Pa pairs at 4.30 Å and half at 6.67 Å", "energy_meV_per_magnetic_atom": -39}, {"order": "parallel spins", "energy_meV_per_magnetic_atom": 0}, {"order": "spins opposed in none of the Pa–Pa pairs at 4.30 Å and all at 6.67 Å", "energy_meV_per_magnetic_atom": 0.1}, {"order": "spins opposed in all of the Pa–Pa pairs at 4.30 Å and none at 6.67 Å", "energy_meV_per_magnetic_atom": 2.0}, {"order": "the ground state's order (spins opposed in all of the Pa–Pa pairs at 4.30 Å and all at 6.67 Å)", "energy_meV_per_magnetic_atom": 2.2}]}, "ground_state": {"method": "r²SCAN+rVV10", "program": "dft", "energy_above_hull_meV_per_atom": 62}, "notes_on_the_results": {"notes": ["By their coarse meshes of k-points, the list's energies can be several meV off.", "The crystal's relaxation began in space group Imma with 10 atoms in the primitive cell, and didn't keep that symmetry.", "The magnetic order is undecided, since the lowest states are too close to rank with confidence. One of them has a net moment of 1.0 μB per formula unit, and the values are for another. Spins are opposed in all of the Pa–Pa pairs at 4.42 Å. The spins form alternating (110) layers, 3.2 Å apart.", "This is the lowest state found from 13 collinear starts. The list's distances and energies, per Pa, are from rougher runs with fewer k-points, on the structure to which parallel spins first relaxed. With the two compared states relaxed and with the full k-points, this state lies 1.0 meV per Pa below parallel spins. The order that is lowest in the list ends 1.2 meV per Pa above this one. The gap depends on the order: in r²SCAN+rVV10 and on the same k-points, another state, with a net moment of 1.0 μB per formula unit, has a gap that is 0.17 eV narrower. The list leaves out further states, from +2.0 up.", "Parallel spins gain 52 meV per Pa by a distortion that changes the crystal's symmetry, to which an opposed order led, and the comparison allows for that. Much of that gain may come from another filling of the f orbitals, and not from the atoms' moves.", "The list is from before parallel spins gained 52 meV per Pa, so its differences hold much of that gain, and aren't couplings of the spins."]}}